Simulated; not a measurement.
{"title": "Cl* + H* → HCl(g), at the two atoms of one dimer (Si–Cl and Ge–H) on otherwise H-covered Si₀.₇₅Ge₀.₂₅(001)-2×1, strained to the lattice of Si (−1.0%)", "sort": "recombinative desorption", "process": "epitaxy on Si₀.₇₅Ge₀.₂₅ from the vapour, or its doping, pretreatment or contamination", "equation": "Cl* + H* → HCl(g)", "surface": "H-covered Si₀.₇₅Ge₀.₂₅(001)-2×1, strained to the lattice of Si (−1.0%): rows of dimers, eight to a cell. Each dangling bond bears H, except at the reacting site. The site is the two atoms of one dimer (Si and Ge), of which the first bears Cl and the second H. In the equation, * marks a group on the surface.", "series": [{"series": "recombinative desorption, as the crystal changes (reaction: Cl* + H* → HCl(g); face: (001)-2×1; cover of the other sites: H; strain: that of growth on Si; at the two atoms of one dimer (Si–Cl and Ge–H))", "what_changes": "the crystal", "here": "Si₀.₇₅Ge₀.₂₅"}, {"series": "recombinative desorption, as the site's atoms change (reaction: Cl* + H* → HCl(g); crystal: Si₀.₇₅Ge₀.₂₅; face: (001)-2×1; cover of the other sites: H; site: the two atoms of one dimer; strain: that of growth on Si)", "what_changes": "the site's atoms", "here": "at the two atoms of one dimer (Si–Cl and Ge–H)"}, {"series": "recombinative desorption, as the reaction changes (crystal: Si₀.₇₅Ge₀.₂₅; face: (001)-2×1; cover of the other sites: H; site: the two atoms of one dimer; site's atoms: Si and Ge; strain: that of growth on Si)", "what_changes": "the reaction", "here": "Cl* + H* → HCl(g), at the two atoms of one dimer (Si–Cl and Ge–H)"}, {"series": "recombinative desorption, as the cover of the other sites changes (reaction: Cl* + H* → HCl(g); crystal: Si₀.₇₅Ge₀.₂₅; face: (001)-2×1; strain: that of growth on Si; at the two atoms of one dimer (Si–Cl and Ge–H))", "what_changes": "the cover of the other sites", "here": "H"}, {"series": "recombinative desorption, as the site changes (reaction: Cl* + H* → HCl(g); crystal: Si₀.₇₅Ge₀.₂₅; face: (001)-2×1; cover of the other sites: H; site's atoms: Si and Ge; strain: that of growth on Si)", "what_changes": "the site", "here": "at the two atoms of one dimer (Si–Cl and Ge–H)"}], "method": {"slab": "The slab has 7 atomic layers, and was built, before its strain, at the weighted mean of the r²SCAN+rVV10 lattice constants of Si and Ge. Its atoms are in one fixed random arrangement, apart from the site's, and other arrangements would give other values. Its lowest two layers are held, as is the underside's ending of H. The top's reconstruction and cover were chosen, and weren't tested against others. For this record DFT relaxed all but the 64 held atoms of the slab's 160 (Ge₂₈Si₈₄H₄₇Cl), in a periodic cell of 15.37 by 15.37 Å at 90° (2.36 nm²) that is 25 Å high.", "dft": "Plane-wave PAW DFT in our DFT code, with a cutoff of 510 eV (around which the plane waves fade out), the single k-point (0.25, 0.25), Gaussian smearing of 0.02 eV and a dipole correction. Each gas is one molecule in a box, at the same cutoff. Structures were converged on r²SCAN+rVV10's own forces, to 0.03 eV/Å unless a doubt says otherwise, by our optimiser, in which a learned potential only chooses the next point. Each energy is then a single point with a search for lower electronic states, magnetic ones included. The values in HSE06-D3(BJ), rev-vdW-DF2, RPBE and ωB97M-V are such single points on r²SCAN+rVV10's structures, and not those methods' own minima or saddles. RPBE has no dispersion term, so can put a state that dispersion binds, as it does a large adsorbed molecule, far too high.", "search": "Paths were searched with the potential PET-MAD (PET-MAD-S 1.6, learned from r²SCAN without spin), with D3(BJ) added. From 3 choices of reacting atoms it relaxed 189 poses with the bonds half made, tried to climb from 3 of them to saddles, and drove the bonds from 20 other starts, and found 20 paths, repeats included. 2 of the lowest paths were then tried in DFT. The record gives one that runs downhill from the gas if there is one, and otherwise the lowest, preferring those without side reactions. A lower path, or another reaction altogether, may exist.", "clusters": "A value “on a cluster” is the slab's in ωB97M-V, plus the named method's less ωB97M-V's on H13ClGe2Si7, which is cut from each structure around the reacting atoms, with H on its 12 cut bonds. A gas is its own cluster. Those runs are our DFT code's, all-electron and scalar-relativistic, with the functionals in x2c-TZVPPall with added diffuse functions, and with no counterpoise correction. CCSD(T) is on restricted Hartree–Fock orbitals, with a frozen core and frozen natural orbitals, in x2c-TZVPPall, and MP2 adds the step to x2c-QZVPPall with diffuse functions, without extrapolating. Whatever the cluster leaves out, such as most of a molecule's binding by dispersion, stays the hybrid's. As a test of the cut, the change from r²SCAN+rVV10 to ωB97M-V in the reaction energy differs by 0.05 eV between cluster and slab, or 2% of that value.", "zero_point_terms": "They are harmonic, from the vibrations of 8 atoms at and around the reacting bonds, with all the others held. Each is for r²SCAN+rVV10's own states, and needn't suit a method whose value is between others."}, "known_errors": ["This sort of step missed our check against measurements. Against 6 measured barriers to the desorption of H₂ from Si, Ge and diamond, and of HCl and HBr from Ge, with zero-point terms added and the lowest of our mechanisms for each, r²SCAN+rVV10 was off by 0.33 eV on average (15% of their mean size), and too high in 4. On the same structures the error was 0.34 eV (15%) in HSE06-D3(BJ), 0.43 eV (19%) in rev-vdW-DF2, 0.49 eV (21%) in RPBE. Of 8 differences over 0.3 eV between those cases, r²SCAN+rVV10 had the right sign in 8, and was off by 0.63 eV (39%) on average. Most of the references rest on desorption peaks with an assumed prefactor, and are uncertain by about 15%. The largest misses, on diamond, are each for one mechanism. ", "In 94 random steps of this kind, a second search with two to four times the tries found a path more than 0.1 eV lower, or one with no barrier, in 6, where barriers averaged 1.0 eV. Six slower ones hadn't ended, and neither search can find a mechanism that wasn't among its routes.", "On our structures, mostly of non-metals, VASP's single points repeated 133 of r²SCAN+rVV10's barriers to 0.008 eV on average (1% of their mean size), and 159 reaction energies to 0.012 eV (1%). A finer k-mesh moved such values by under 0.01 eV on average (under 1%), and by 0.17 eV at most.", "Energies are electronic ones, extrapolated to no smearing, with no zero-point, thermal or entropy terms and no spin–orbit coupling. They hold for this slab and coverage, and the slab's size wasn't varied for this case."], "reacting_bonds": {"site_and_mechanism": "the two groups join and leave", "bonds_to_form": ["Cl160–H159"], "bonds_to_break": ["Ge12–H159"], "pairs_that_the_search_drew_together": ["Si11–H159"], "bonds_free_to_break_or_stay": ["Si11–Cl160"]}, "outcome": "No saddle was found. The atoms were dragged into the product's bonding, and fell out of it when they were let go. So as far as it was followed, the step needs only the rise to the products apart. The rest of the way to the gas wasn't calculated.", "values": [{"quantity": "rise with no saddle", "definition": "The energy of the products apart less that of the surface before the step. r²SCAN+rVV10 found no saddle on the way. The other methods didn't test for one.", "eV": {"r²SCAN+rVV10": 2.66, "CCSD(T) on a cluster": 2.66, "HSE06-D3(BJ)": 2.62, "rev-vdW-DF2": 2.32, "RPBE": 1.99, "ωB97M-V": 2.77}, "agreement": "The slab's 4 methods with dispersion span 0.45 eV, or 17% of r²SCAN+rVV10's value.", "zero_point_term_to_add_eV": {"r²SCAN+rVV10": -0.07}}, {"quantity": "reaction energy", "definition": "The energy of the products apart less that of the surface before the step. It's negative where the step releases energy. The surface after is the lowest of 3 relaxed forms.", "eV": {"r²SCAN+rVV10": 2.66, "CCSD(T) on a cluster": 2.66, "HSE06-D3(BJ)": 2.62, "rev-vdW-DF2": 2.32, "RPBE": 1.99, "ωB97M-V": 2.77}, "agreement": "The slab's 4 methods with dispersion agree on the sign, and span 0.45 eV, or 17% of r²SCAN+rVV10's value. RPBE, without dispersion, has the same sign as r²SCAN+rVV10.", "zero_point_term_to_add_eV": {"r²SCAN+rVV10": -0.07}}], "states": {"about": "All of these are r²SCAN+rVV10's, unless a key names another method. An atom's number is its place in the cell, and a bonded neighbour is any atom within about 1.3 times the sum of the covalent radii, which at a saddle can be a mere contact. Energies count from the surface before the step, with any arriving gas far away. Stiff vibrations are the harmonic ones above 1300 cm⁻¹, of the atoms around the reacting bonds alone. Bader's charges are left out where their basins were doubtful, and on a slab with covalent bonds between like atoms, where their signs can mislead. Löwdin's are on another scale, and are too positive by the electrons that their orbitals miss, as their mean shows. A slab's gap and edges are those of the whole thin slab at its k-points, surface states and underside included, so they aren't the material's own. Those points omit Γ, so they can overstate even the slab's gap, and serve only to compare states. Where a molecule has no bound empty level, its LUMO is a state of its box. The dipole is the whole cell's, and is positive where its positive end is on top.", "in_order": [{"state": "the surface before the step", "is": "a minimum", "energy_eV": 0.0, "lengths_Å": {"Cl160–H159": 3.8, "Ge12–H159": 1.53, "Si11–H159": 3.32, "Si11–Cl160": 2.08}, "stiff_vibrations_per_cm": [2072], "bonded_neighbours_Å": {"Si11": "Cl160 2.08, Si27 2.34, Ge23 2.38, Ge12 2.44", "Ge12": "H159 1.53, Si24 2.39, Si28 2.39, Si11 2.44", "H159": "Ge12 1.53", "Cl160": "Si11 2.08"}, "loewdin_charges_e": {"Si11": 0.42, "Ge12": 0.01, "H159": -0.01, "Cl160": -0.24, "mean of all atoms": 0.04}, "gap_eV": {"r²SCAN+rVV10": 1.96, "HSE06-D3(BJ)": 2.41}, "band_edges_from_the_vacuum_eV": {"r²SCAN+rVV10": {"highest_filled": -5.32, "lowest_empty": -3.36}, "HSE06-D3(BJ)": {"highest_filled": -5.56, "lowest_empty": -3.15}}, "dipole_e_Å": 0.1}, {"state": "the path's start", "is": "a minimum", "energy_eV": 0.0, "lengths_Å": {"Cl160–H159": 3.8, "Ge12–H159": 1.53, "Si11–H159": 3.32, "Si11–Cl160": 2.08}}, {"state": "the path's end", "is": "no minimum, but the point to which the atoms were dragged", "energy_eV": 2.5, "lengths_Å": {"Cl160–H159": 1.28, "Ge12–H159": 3.36, "Si11–H159": 3.86, "Si11–Cl160": 4.09}}, {"state": "the surface after the step", "is": "a minimum", "bonded_neighbours_Å": {"Si11": "Si27 2.32, Ge23 2.35, Ge12 2.39", "Ge12": "Si11 2.39, Si24 2.46, Si28 2.46"}, "loewdin_charges_e": {"Si11": 0.28, "Ge12": -0.19, "mean of all atoms": 0.04}, "gap_eV": {"r²SCAN+rVV10": 1.24, "HSE06-D3(BJ)": 1.66}, "band_edges_from_the_vacuum_eV": {"r²SCAN+rVV10": {"highest_filled": -5.2, "lowest_empty": -3.96}, "HSE06-D3(BJ)": {"highest_filled": -5.4, "lowest_empty": -3.75}}, "dipole_e_Å": 0.17}, {"state": "the leaving gas", "is": "a molecule of HCl", "lengths_Å": {"Cl160–H159": 1.28}, "stiff_vibrations_per_cm": [2971], "bonded_neighbours_Å": {"H159": "Cl160 1.28", "Cl160": "H159 1.28"}, "loewdin_charges_e": {"H159": 0.28, "Cl160": -0.19, "mean of all atoms": 0.05}, "homo_lumo_gap_eV": {"r²SCAN+rVV10": 7.77, "HSE06-D3(BJ)": 8.29}}]}, "structures": {"about": "Positions in Å of the reacting groups and the atoms that hold them, with the vacuum along +z. The slab is periodic in its plane, so two bonded atoms may be printed a cell apart. The minima and saddles are r²SCAN+rVV10's.", "the path's start": "Si11 8.42 7.74 15.15; Ge12 10.86 7.70 15.18; Ge23 7.79 5.79 13.95; Si24 11.43 5.74 13.93; Si27 7.83 9.63 13.91; Si28 11.44 9.63 13.91; H159 11.40 7.72 16.61; Cl160 7.63 7.78 17.08", "the surface after the step": "Si11 8.81 7.73 14.76; Ge12 11.08 7.70 15.51; Ge23 7.78 5.76 13.98; Si24 11.42 5.82 13.97; Si27 7.83 9.65 13.91; Si28 11.43 9.56 13.95"}, "run_times": ["relaxations with the learned potential PET-MAD and D3(BJ) (160 atoms): 22 s on 8 vCPUs (Intel Xeon).", "search for the step's paths with the learned potential PET-MAD and D3(BJ) (160 atoms): 2,970 s on 16 vCPUs (AMD EPYC).", "r²SCAN+rVV10 relaxation in our DFT code, with the learned potential PET-MAD choosing the steps, 4 runs (158 to 160 atoms): 73 to 102 s each on 16 vCPUs (AMD EPYC).", "r²SCAN+rVV10 single point in our DFT code, with a search for lower electronic states, 7 runs (158 to 160 atoms): 144 to 357 s each on 16 vCPUs (AMD EPYC).", "r²SCAN+rVV10 search for saddles and their ends in our DFT code, with the learned potential PET-MAD choosing the steps (160 atoms): 11,320 s on 16 vCPUs (Intel Xeon).", "r²SCAN+rVV10 relaxation of a molecule in our DFT code, with the learned potential PET-MAD choosing the steps (2 atoms): 29 s on 8 vCPUs (Intel Xeon).", "r²SCAN+rVV10 single point of a molecule in our DFT code, with a search for lower electronic states (2 atoms): 28 s on 8 vCPUs (Intel Xeon).", "rev-vdW-DF2 single point of a molecule in our DFT code, with a search for lower electronic states (2 atoms): 24 s on 8 vCPUs (Intel Xeon).", "RPBE single point of a molecule in our DFT code, with a search for lower electronic states (2 atoms): 13 s on 8 vCPUs (Intel Xeon).", "HSE06-D3(BJ) single point of a molecule in our DFT code, with a search for lower electronic states (2 atoms): 20 s on 8 vCPUs (Intel Xeon).", "ωB97M-V single point of a molecule in our DFT code, with a search for lower electronic states (2 atoms): 60 s on 8 vCPUs (Intel Xeon).", "rev-vdW-DF2 single point in our DFT code, with a search for lower electronic states, 2 runs (158 to 160 atoms): 99 to 109 s each on 16 vCPUs (AMD EPYC).", "RPBE single point in our DFT code, with a search for lower electronic states, 2 runs (158 to 160 atoms): 111 to 170 s each on 16 vCPUs (AMD EPYC, Intel Xeon).", "HSE06-D3(BJ) single point in our DFT code, with a search for lower electronic states, 2 runs (158 to 160 atoms): 22 to 23 s each on one H200.", "ωB97M-V single point in our DFT code, with a search for lower electronic states, 2 runs (158 to 160 atoms): 76 to 77 s each on one H200.", "r²SCAN+rVV10 force constants by finite differences in our DFT code, 2 runs (158 to 160 atoms): 764 to 1,026 s each on 16 vCPUs (AMD EPYC).", "r²SCAN+rVV10 force constants by finite differences in our DFT code (2 atoms): 50 s on 8 vCPUs (Intel Xeon).", "single points of a molecule or a capped cluster in HSE06-D3(BJ), ωB97M-V, r²SCAN+rVV10, in a triple-zeta basis, in our DFT code, 3 runs (2 to 23 atoms): 3 to 36 s each on 8 vCPUs (AMD EPYC).", "CCSD(T) of a molecule or a capped cluster in a triple-zeta basis, with MP2 in a quadruple-zeta one, in our DFT code, 2 runs (21 to 23 atoms): 115 to 216 s each on 32 vCPUs (AMD EPYC, Intel Xeon).", "CCSD(T) of a molecule or a capped cluster in a triple-zeta basis, with MP2 in a quadruple-zeta one, in our DFT code (2 atoms): 4 s on 8 vCPUs (AMD EPYC)."]}